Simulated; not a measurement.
{"material": "Pnma GeSe(001) on P-4m2 AlInP₂(001) [zincblende (100)]", "family": "junctions of semiconductors and insulators", "design": {"substrate": "AlInP2", "film": "GeSe", "fit": 1}, "method": "One abrupt interface between two stoichiometric slabs in vacuum, at 0 K, with the film strained to the substrate. Indices are on the axes of each space group's standard setting. Each crystal was relaxed beforehand in r²SCAN+rVV10 in VASP. The learned potential PET-MAD ranked its faces and endings, and with D3 chose the arrangement, and but for magnetic metals and some other magnets set the film's thinning and inner displacements and each slab's far face, which DFT holds as they are. r²SCAN+rVV10 in our DFT code (PAW, 480 eV, dipole correction) relaxed up to 6 Å on each side of the interface, and the same atoms of each slab alone, for up to three pairs of endings. The values are those of the pair with the highest work of separation less the cost of its two cuts, which is the potential's less what the bare slabs gain in DFT. Band edges are those of the unstrained bulk crystals in HSE06, plus any spin–orbit shift from r²SCAN in VASP, lined up by the atoms' potentials in each slab's middle, and followed to the interface along any field there.", "check_against_measurements": {"summary": "The valence offsets were compared with published measurements on 103 pairs, whatever face was measured, and the conduction offsets on 40, many of them derived from measured gaps. They were 0.91 and 0.93 eV off (root mean square). Half of the valence offsets were within 0.38 eV, but 19 missed by over 1 eV, and the worst by 3.9 eV. Sorted afterwards, those with a face that is said to be made neutral by a partly filled plane, or with a warning of a field, did no better than predicting no change, and those with a gap of over 6 eV were about 1.2 eV off. The work and the dipole are unchecked. About a fifth of the library was added after this comparison: most of its magnets, ordered alloys and semimetals, every crystal of over 24 atoms, and those with Pr, Nd or a noble gas.", "properties": {"valence offset": {"bar": "missed, with a mean error in a change of 0.92 eV, against a bar of 0.35 and 1.76 for predicting no change", "least_change_taken_as_resolved": "0.95 eV"}, "conduction offset": {"bar": "missed, with a mean error in a change of 0.70 eV, against a bar of 0.35 and 1.42 for predicting no change", "least_change_taken_as_resolved": "0.95 eV"}}}, "warnings": ["Under this face, AlInP₂'s ordered cell has planes with unlike shares of In and Al, where a random alloy's are alike. So its bare levels and the values belong to this ordering and ending, and needn't be the alloy's.", "AlInP₂ is a small ordered cell, which stands for a crystal whose mixed atoms are usually disordered. Its gap and band edges may differ from a random one's by a few tenths of an eV.", "Nothing tests how far the two crystals would react in time, or whether this interface could be grown. Other faces, endings or oxygen contents can give very different values."], "caution": "Some of these results are doubtful; see the notes after them.", "substrate": {"formula": "AlInP2", "space_group": "P-4m2", "lattice_lengths_A": [4.0, 4.0, 5.688], "face": "(001)", "cells_in_the_ending": 2, "outer_planes_before_relaxing": "In, P₂ at 1.5 Å, Al₂ at 2.8 Å", "on_the_relaxed_bare_face": "each element's outermost atom lies at a depth of 0.0 Å for In, 0.3 Å for P and 1.7 Å for Al", "hse06_gap_eV": 2.19, "r2scan_rvv10_gap_without_spin_orbit_coupling_eV": 1.84, "spin_orbit_coupling_included": true, "bare_ionisation_energy_eV": 5.24, "bare_electron_affinity_eV": 3.06}, "film": {"formula": "GeSe", "space_group": "Pnma", "lattice_lengths_A": [10.904, 3.785, 4.571], "face": "(001)", "cells_in_the_ending": 1, "outer_planes_before_relaxing": "Ge, Se₂ at 1.8 Å, Ge at 2.3 Å", "on_the_relaxed_bare_face": "each element's outermost atom lies at a depth of 0.0 Å for Ge and 1.2 Å for Se", "note": "The lattice lengths are the unstrained crystal's, and the bare levels the strained film's.", "hse06_gap_eV": 1.33, "r2scan_rvv10_gap_without_spin_orbit_coupling_eV": 1.04, "spin_orbit_coupling_included": true, "bare_ionisation_energy_eV": 4.85, "bare_electron_affinity_eV": 3.51}, "fit": "3 cells of GeSe(001) on 8 of AlInP₂(001), with [010] along [110], in 128.0 Å² and 248 atoms; the film is strained by +3.7% and −0.4% in the plane and −0.7% along its normal", "values": {"valence_offset_eV": 0.31, "conduction_offset_eV": -0.54, "work_of_separation_J_per_m2": 0.69, "shortest_distance_across_A": 2.34, "interface_dipole_eV": -0.08, "alignment": "straddling (type I), with the lower conduction edge in GeSe and the higher valence edge in GeSe"}, "standard_errors": {}, "definitions": {"valence_offset_eV": "The film's valence edge less the substrate's.", "conduction_offset_eV": "The film's conduction edge less the substrate's.", "work_of_separation_J_per_m2": "The energy to part the interface into two relaxed slabs, with the film still strained.", "shortest_distance_across_A": "The shortest distance between an atom of the substrate and one of the film.", "interface_dipole_eV": "How far joining raises the film's levels against the substrate's, from where a common vacuum level puts them."}, "search": ["the learned potential PET-MAD, with D3's dispersion, relaxed 32 placings, and has a work of separation of 0.66 J/m² for this one", "AlInP₂(001) is made neutral by a partly filled outer plane, and ends, before relaxing and in 2 cells of its face, in In, P₂ at 1.5 Å, Al₂ at 2.8 Å", "GeSe ends, before relaxing and in one cell of its face, in Ge, Se₂ at 1.8 Å, Ge at 2.3 Å", "AlInP₂'s indices are on its ordered cell's axes, and its (001) is the (100) face of its parent zincblende"], "other_endings": [], "bonding": "shortest distance across 2.34 Å (Ge–P, the film's atom first); contacts within 1.17 times their covalent radii and 0.7 Å of both atoms' shortest: Ge–P 3.1 per nm² at 2.34–2.48 Å, Se–In 2.3 per nm² at 2.58–2.92 Å, Ge–In 3.9 per nm² at 2.72–3.00 Å", "structure": {"cell_A": [[7.999, 7.999, 0.0], [-7.999, 7.999, 0.0], [0.0, 0.0, 60.48]], "symbols": "In P P Al Al P P In In P P Al Al P P In In P P Al Al P P In In P P Al Al P P In In P P Al Al P P In In P P Al Al P P In In P P Al Al P P In In P P Al Al P P In In P P Al Al P P In In P P Al Al P P In In P P Al Al P P In In P P Al Al P P In In P P Al Al P P In In P P Al Al P P In In P P Al Al P P In In P P Al Al P P In Ge Se Se Ge Ge Se Se Ge Ge Se Se Ge Ge Se Se Ge Ge Se Se Ge Ge Se Se Ge Ge Se Se Ge Ge Se Se Ge Ge Se Se Ge Ge Se Se Ge Ge Se Se Ge Ge Se Se Ge Ge Se Se Ge Ge Se Se Ge Ge Se Se Ge Ge Se Se Ge Ge Se Se Ge Ge Se Se Ge Ge Se Se Ge Ge Se Se Ge Ge Se Se Ge Ge Se Se Ge Ge Se Se Ge Ge Se Se Ge Ge Se Se Ge Ge Se Se Ge Ge Se Se Ge Ge Se Se Ge Ge Se Se Ge Ge Se Se Ge", "substrate_atoms": 128, "positions_from_the_learned_potential_A": [[-0.0, 0.01, 7.7], [-0.0, 5.65, 8.01], [-0.0, 2.36, 8.01], [2.0, 2.0, 9.37], [2.0, 6.0, 9.36], [2.02, 4.0, 10.69], [-2.02, 4.0, 10.68], [0.0, 0.0, 12.23], [0.0, 4.0, 12.23], [-0.0, 6.0, 13.78], [0.0, 2.0, 13.78], [2.0, 2.0, 15.07], [2.0, 6.0, 15.07], [2.0, 4.0, 16.37], [-2.0, 4.0, 16.37], [0.0, 0.0, 17.92], [0.0, 4.0, 17.92], [-0.0, 6.0, 19.47], [0.0, 2.0, 19.47], [2.0, 2.0, 20.76], [2.0, 6.0, 20.76], [2.0, 4.0, 22.06], [-2.0, 4.0, 22.06], [-0.0, 0.01, 23.67], [-0.01, 3.93, 23.6], [0.01, 5.93, 25.11], [-0.07, 2.02, 25.24], [1.96, 2.06, 26.53], [2.07, 5.8, 26.32], [2.34, 4.02, 27.83], [-2.06, 4.1, 27.97], [0.24, 4.56, 28.98], [-4.0, 4.01, 7.7], [-4.0, 9.65, 8.01], [-4.0, 6.36, 8.01], [-2.0, 6.0, 9.37], [-2.0, 10.0, 9.36], [-1.98, 8.0, 10.69], [-6.02, 8.0, 10.68], [-4.0, 4.0, 12.23], [-4.0, 8.0, 12.23], [-4.0, 10.0, 13.78], [-4.0, 6.0, 13.78], [-2.0, 6.0, 15.07], [-2.0, 10.0, 15.07], [-2.0, 8.0, 16.37], [-6.0, 8.0, 16.37], [-4.0, 4.0, 17.92], [-4.0, 8.0, 17.92], [-4.0, 10.0, 19.47], [-4.0, 6.0, 19.47], [-2.0, 6.0, 20.76], [-2.0, 10.0, 20.76], [-2.0, 8.0, 22.06], [-6.0, 8.0, 22.06], [4.01, 11.99, 23.62], [-4.0, 8.01, 23.61], [-4.04, 9.98, 25.16], [-3.97, 6.0, 25.17], [-1.96, 5.97, 26.44], [-2.0, 10.13, 26.39], [-1.81, 8.06, 27.66], [-6.19, 8.11, 27.84], [-4.0, 8.35, 28.99], [4.0, 4.01, 7.7], [4.0, 9.65, 8.01], [4.0, 6.36, 8.01], [6.0, 6.0, 9.37], [6.0, 10.0, 9.36], [6.02, 8.0, 10.69], [1.98, 8.0, 10.68], [4.0, 4.0, 12.23], [4.0, 8.0, 12.23], [4.0, 10.0, 13.78], [4.0, 6.0, 13.78], [-2.0, 14.0, 15.07], [6.0, 10.0, 15.07], [6.0, 8.0, 16.37], [2.0, 8.0, 16.37], [4.0, 4.0, 17.92], [4.0, 8.0, 17.92], [4.0, 10.0, 19.47], [4.0, 6.0, 19.47], [-2.0, 14.0, 20.76], [6.0, 10.0, 20.76], [6.0, 8.0, 22.06], [2.0, 8.0, 22.06], [-3.99, 11.97, 23.61], [4.0, 8.02, 23.61], [4.04, 10.01, 25.2], [4.07, 6.0, 25.08], [5.98, 6.01, 26.52], [5.98, 9.92, 26.66], [6.26, 7.93, 27.96], [1.9, 7.89, 27.42], [3.98, 7.96, 28.88], [-0.0, 8.01, 7.7], [-0.0, 13.65, 8.01], [-0.0, 10.36, 8.01], [2.0, 10.0, 9.37], [2.0, 14.0, 9.36], [2.02, 12.0, 10.69], [-2.02, 12.0, 10.68], [0.0, 8.0, 12.23], [-0.0, 12.0, 12.23], [0.0, 14.0, 13.78], [0.0, 10.0, 13.78], [2.0, 10.0, 15.07], [2.0, 14.0, 15.07], [2.0, 12.0, 16.37], [-2.0, 12.0, 16.37], [0.0, 8.0, 17.92], [-0.0, 12.0, 17.92], [0.0, 14.0, 19.47], [0.0, 10.0, 19.47], [2.0, 10.0, 20.76], [2.0, 14.0, 20.76], [2.0, 12.0, 22.06], [-2.0, 12.0, 22.06], [-0.01, 7.95, 23.6], [0.0, 12.08, 23.59], [0.05, 13.99, 25.24], [-0.06, 10.02, 25.03], [1.92, 9.98, 26.27], [-5.91, 6.21, 26.51], [2.05, 11.89, 27.72], [-2.39, 12.0, 27.76], [-0.2, 12.17, 28.76], [5.28, 7.15, 52.78], [7.33, 7.77, 51.39], [3.7, 8.72, 51.54], [1.14, 13.96, 50.99], [5.23, 9.85, 49.83], [-0.35, 12.78, 49.31], [3.45, 11.64, 49.31], [5.85, 6.57, 48.67], [1.93, 10.49, 47.61], [7.4, 7.68, 46.99], [3.68, 8.75, 46.92], [1.18, 13.92, 46.43], [5.18, 9.92, 45.2], [-0.31, 12.74, 44.71], [3.4, 11.68, 44.64], [5.9, 6.51, 44.16], [1.9, 10.51, 42.93], [7.4, 7.68, 42.45], [3.68, 8.75, 42.38], [1.18, 13.92, 41.89], [5.18, 9.92, 40.66], [-0.31, 12.74, 40.17], [3.4, 11.68, 40.1], [5.9, 6.51, 39.62], [1.9, 10.51, 38.38], [7.4, 7.68, 37.91], [3.68, 8.75, 37.84], [1.18, 13.92, 37.35], [5.18, 9.92, 36.12], [-0.31, 12.74, 35.63], [3.42, 11.7, 35.56], [5.87, 6.46, 35.02], [1.82, 10.67, 33.92], [7.35, 7.71, 33.4], [3.61, 8.86, 33.14], [1.14, 13.96, 32.78], [5.25, 10.03, 31.57], [-0.65, 13.14, 31.11], [3.45, 11.87, 31.16], [2.76, 10.37, 29.4], [2.62, 4.48, 52.78], [4.66, 5.1, 51.39], [1.03, 6.05, 51.54], [-1.53, 11.29, 50.99], [2.57, 7.18, 49.83], [-3.02, 10.11, 49.31], [0.79, 8.97, 49.31], [3.18, 3.91, 48.67], [-0.74, 7.83, 47.61], [4.74, 5.02, 46.99], [1.02, 6.08, 46.92], [-1.48, 11.25, 46.43], [2.51, 7.25, 45.2], [-2.98, 10.08, 44.71], [0.73, 9.01, 44.64], [3.24, 3.85, 44.16], [-0.77, 7.84, 42.93], [4.74, 5.02, 42.45], [1.02, 6.08, 42.38], [-1.48, 11.25, 41.89], [2.51, 7.25, 40.66], [-2.98, 10.08, 40.17], [0.73, 9.01, 40.1], [3.24, 3.85, 39.62], [-0.77, 7.84, 38.38], [4.74, 5.02, 37.91], [1.02, 6.08, 37.84], [-1.48, 11.25, 37.35], [2.51, 7.25, 36.12], [-2.98, 10.08, 35.63], [0.75, 9.05, 35.56], [3.23, 3.86, 35.07], [-0.82, 8.02, 33.84], [4.68, 4.97, 33.29], [1.06, 6.25, 33.02], [-1.7, 11.2, 32.39], [2.46, 7.58, 31.38], [-3.62, 10.29, 30.84], [0.7, 9.25, 30.55], [0.12, 7.43, 28.86], [-0.05, 1.81, 52.78], [1.99, 2.44, 51.39], [-1.63, 3.39, 51.54], [-4.2, 8.63, 50.99], [-0.1, 4.52, 49.83], [-5.68, 7.45, 49.31], [-1.88, 6.3, 49.31], [0.52, 1.24, 48.67], [-3.41, 5.16, 47.61], [2.07, 2.35, 46.99], [-1.65, 3.41, 46.92], [-4.15, 8.58, 46.43], [-0.15, 4.59, 45.2], [-5.64, 7.41, 44.71], [-1.93, 6.35, 44.64], [0.57, 1.18, 44.16], [-3.43, 5.17, 42.93], [2.07, 2.35, 42.45], [-1.65, 3.41, 42.38], [-4.15, 8.58, 41.89], [-0.15, 4.59, 40.66], [-5.64, 7.41, 40.17], [-1.93, 6.35, 40.1], [0.57, 1.18, 39.62], [-3.43, 5.17, 38.38], [2.07, 2.35, 37.91], [-1.65, 3.41, 37.84], [-4.15, 8.58, 37.35], [-0.15, 4.59, 36.12], [-5.64, 7.41, 35.63], [-1.88, 6.42, 35.5], [0.53, 1.17, 35.14], [-3.42, 5.3, 33.83], [1.93, 2.44, 33.45], [-1.58, 3.48, 33.29], [-4.32, 8.74, 32.71], [-0.42, 4.9, 31.59], [-5.87, 7.56, 31.22], [-2.11, 6.55, 31.21], [-3.56, 5.43, 29.47]], "relaxed_positions_A": [[-0.0, 0.01, 7.7], [-0.0, 5.65, 8.01], [-0.0, 2.36, 8.01], [2.0, 2.0, 9.37], [2.0, 6.0, 9.36], [2.02, 4.0, 10.69], [-2.02, 4.0, 10.68], [0.0, 0.0, 12.23], [0.0, 4.0, 12.23], [0.0, 6.0, 13.78], [0.0, 2.0, 13.78], [2.0, 2.0, 15.07], [2.0, 6.0, 15.07], [2.0, 4.0, 16.37], [-2.0, 4.0, 16.37], [0.0, 0.0, 17.92], [0.0, 4.0, 17.92], [0.0, 6.0, 19.47], [0.0, 2.0, 19.47], [2.0, 2.0, 20.76], [2.0, 6.0, 20.76], [2.0, 4.0, 22.06], [-2.0, 4.0, 22.06], [-0.0, 0.01, 23.66], [-0.02, 3.93, 23.59], [-0.01, 5.93, 25.12], [-0.06, 2.01, 25.24], [1.97, 2.05, 26.52], [2.06, 5.77, 26.31], [2.36, 4.01, 27.84], [-2.07, 4.07, 27.96], [0.24, 4.51, 28.95], [-4.0, 4.01, 7.7], [-4.0, 9.65, 8.01], [-4.0, 6.36, 8.01], [-2.0, 6.0, 9.37], [-2.0, 10.0, 9.36], [-1.98, 8.0, 10.69], [-6.02, 8.0, 10.68], [-4.0, 4.0, 12.23], [-4.0, 8.0, 12.23], [-4.0, 10.0, 13.78], [-4.0, 6.0, 13.78], [-2.0, 6.0, 15.07], [-2.0, 10.0, 15.07], [-2.0, 8.0, 16.37], [-6.0, 8.0, 16.37], [-4.0, 4.0, 17.92], [-4.0, 8.0, 17.92], [-4.0, 10.0, 19.47], [-4.0, 6.0, 19.47], [-2.0, 6.0, 20.76], [-2.0, 10.0, 20.76], [-2.0, 8.0, 22.06], [-6.0, 8.0, 22.06], [4.01, 11.98, 23.62], [-4.0, 8.01, 23.61], [-4.04, 9.98, 25.16], [-3.98, 5.99, 25.17], [-1.98, 5.98, 26.45], [-2.01, 10.13, 26.4], [-1.85, 8.06, 27.69], [-6.21, 8.11, 27.85], [-4.03, 8.34, 29.06], [4.0, 4.01, 7.7], [4.0, 9.65, 8.01], [4.0, 6.36, 8.01], [6.0, 6.0, 9.37], [6.0, 10.0, 9.36], [6.02, 8.0, 10.69], [1.98, 8.0, 10.68], [4.0, 4.0, 12.23], [4.0, 8.0, 12.23], [4.0, 10.0, 13.78], [4.0, 6.0, 13.78], [-2.0, 14.0, 15.07], [6.0, 10.0, 15.07], [6.0, 8.0, 16.37], [2.0, 8.0, 16.37], [4.0, 4.0, 17.92], [4.0, 8.0, 17.92], [4.0, 10.0, 19.47], [4.0, 6.0, 19.47], [-2.0, 14.0, 20.76], [6.0, 10.0, 20.76], [6.0, 8.0, 22.06], [2.0, 8.0, 22.06], [-3.99, 11.97, 23.6], [4.01, 8.01, 23.6], [4.04, 10.0, 25.2], [4.07, 5.99, 25.09], [5.99, 6.0, 26.52], [5.98, 9.9, 26.64], [6.26, 7.92, 27.97], [1.86, 7.88, 27.41], [3.96, 7.96, 28.82], [-0.0, 8.01, 7.7], [-0.0, 13.65, 8.01], [-0.0, 10.36, 8.01], [2.0, 10.0, 9.37], [2.0, 14.0, 9.36], [2.02, 12.0, 10.69], [-2.02, 12.0, 10.68], [0.0, 8.0, 12.23], [0.0, 12.0, 12.23], [0.0, 14.0, 13.78], [0.0, 10.0, 13.78], [2.0, 10.0, 15.07], [2.0, 14.0, 15.07], [2.0, 12.0, 16.37], [-2.0, 12.0, 16.37], [0.0, 8.0, 17.92], [0.0, 12.0, 17.92], [0.0, 14.0, 19.47], [0.0, 10.0, 19.47], [2.0, 10.0, 20.76], [2.0, 14.0, 20.76], [2.0, 12.0, 22.06], [-2.0, 12.0, 22.06], [-0.01, 7.95, 23.59], [0.0, 12.07, 23.59], [0.04, 14.0, 25.23], [-0.06, 10.01, 25.04], [1.92, 9.98, 26.27], [-5.93, 6.27, 26.48], [2.07, 11.87, 27.75], [-2.39, 12.0, 27.78], [-0.19, 12.14, 28.79], [5.29, 7.18, 52.78], [7.33, 7.81, 51.39], [3.7, 8.76, 51.54], [1.14, 14.0, 50.99], [5.24, 9.89, 49.84], [-0.35, 12.82, 49.31], [3.46, 11.67, 49.31], [5.85, 6.61, 48.67], [1.93, 10.53, 47.61], [7.4, 7.72, 46.99], [3.68, 8.78, 46.92], [1.19, 13.95, 46.43], [5.18, 9.96, 45.2], [-0.31, 12.78, 44.71], [3.4, 11.72, 44.64], [5.91, 6.55, 44.16], [1.9, 10.54, 42.93], [7.4, 7.72, 42.45], [3.68, 8.78, 42.38], [1.19, 13.95, 41.89], [5.18, 9.96, 40.66], [-0.31, 12.78, 40.17], [3.4, 11.72, 40.1], [5.91, 6.55, 39.62], [1.9, 10.54, 38.39], [7.4, 7.72, 37.91], [3.68, 8.78, 37.84], [1.19, 13.95, 37.35], [5.18, 9.96, 36.12], [-0.31, 12.78, 35.63], [3.43, 11.74, 35.53], [5.88, 6.49, 35.01], [1.83, 10.67, 33.9], [7.39, 7.73, 33.4], [3.63, 8.85, 33.16], [1.18, 13.97, 32.77], [5.22, 10.08, 31.57], [-0.65, 13.19, 31.1], [3.42, 11.89, 31.19], [2.74, 10.37, 29.45], [2.62, 4.52, 52.78], [4.66, 5.14, 51.39], [1.03, 6.09, 51.54], [-1.53, 11.33, 50.99], [2.57, 7.22, 49.84], [-3.02, 10.15, 49.31], [0.79, 9.01, 49.31], [3.19, 3.94, 48.67], [-0.74, 7.87, 47.61], [4.74, 5.06, 46.99], [1.02, 6.12, 46.92], [-1.48, 11.29, 46.43], [2.52, 7.29, 45.2], [-2.98, 10.11, 44.71], [0.73, 9.05, 44.64], [3.24, 3.88, 44.16], [-0.77, 7.88, 42.93], [4.74, 5.06, 42.45], [1.02, 6.12, 42.38], [-1.48, 11.29, 41.89], [2.52, 7.29, 40.66], [-2.98, 10.11, 40.17], [0.73, 9.05, 40.1], [3.24, 3.88, 39.62], [-0.77, 7.88, 38.39], [4.74, 5.06, 37.91], [1.02, 6.12, 37.84], [-1.48, 11.29, 37.35], [2.52, 7.29, 36.12], [-2.98, 10.11, 35.63], [0.74, 9.07, 35.55], [3.25, 3.9, 35.09], [-0.8, 8.02, 33.8], [4.7, 4.99, 33.29], [1.09, 6.26, 33.01], [-1.67, 11.23, 32.39], [2.46, 7.6, 31.38], [-3.58, 10.35, 30.86], [0.67, 9.27, 30.57], [0.1, 7.42, 28.88], [-0.05, 1.85, 52.78], [1.99, 2.47, 51.39], [-1.63, 3.43, 51.54], [-4.2, 8.67, 50.99], [-0.1, 4.56, 49.84], [-5.68, 7.49, 49.31], [-1.88, 6.34, 49.31], [0.52, 1.28, 48.67], [-3.4, 5.2, 47.61], [2.07, 2.39, 46.99], [-1.65, 3.45, 46.92], [-4.15, 8.62, 46.43], [-0.15, 4.62, 45.2], [-5.64, 7.45, 44.71], [-1.93, 6.39, 44.64], [0.57, 1.22, 44.16], [-3.43, 5.21, 42.93], [2.07, 2.39, 42.45], [-1.65, 3.45, 42.38], [-4.15, 8.62, 41.89], [-0.15, 4.62, 40.66], [-5.64, 7.45, 40.17], [-1.93, 6.39, 40.1], [0.57, 1.22, 39.62], [-3.43, 5.21, 38.39], [2.07, 2.39, 37.91], [-1.65, 3.45, 37.84], [-4.15, 8.62, 37.35], [-0.15, 4.62, 36.12], [-5.64, 7.45, 35.63], [-1.88, 6.45, 35.49], [0.55, 1.2, 35.13], [-3.4, 5.32, 33.79], [1.98, 2.46, 33.46], [-1.57, 3.52, 33.3], [-4.25, 8.77, 32.74], [-0.42, 4.92, 31.57], [-5.86, 7.66, 31.24], [-2.13, 6.54, 31.21], [-3.58, 5.39, 29.41]], "largest_force_eV_per_A": 0.016}, "notes_on_the_results": {"warnings": ["AlInP₂'s bare levels, and so the dipole, are those of its partly filled plane, and may be far from a real surface's. So may the line-up, where the crystals hardly bond.", "The crystals have begun to react or mix, and the values include that. These atoms have lost at least half of their shortest bonds to their own crystal, and are bonded to the other: 1 Ge of GeSe (from Se to P).", "The calculated cell of GeSe differs in shape from its measured one by over 5%, so the fit and the strains may not be the real crystal's."]}, "run_times": ["structure search with the learned potential PET-MAD and D3 (248 atoms): 744 s on 16 vCPUs (AMD EPYC).", "r²SCAN+rVV10 potentials and edges of a bulk crystal in our DFT code, 2 runs (4 to 8 atoms): 5 to 7 s each on 16 vCPUs (AMD EPYC).", "HSE06 band edges of a bulk crystal in our DFT code, 2 runs (4 to 8 atoms): 7 to 10 s each on 16 vCPUs (AMD EPYC).", "r²SCAN+rVV10 relaxation of a slab in our DFT code, 3 runs (120 to 248 atoms): 106 to 1,298 s each on 16 vCPUs (AMD EPYC).", "r²SCAN+rVV10 single point of a slab in our DFT code, 3 runs (120 to 248 atoms): 54 to 433 s each on 16 vCPUs (AMD EPYC)."]}